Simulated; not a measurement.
{"formula": "Y(SO4)(OH)", "space_group": "P2_1/c", "property": "refractive index and optical absorption", "method": {"name": "r²SCAN by independent particles, moved to HSE06's gap, without excitons, local fields, phonons or spin–orbit coupling", "program": "dft", "known_error": "In our tests on 54 crystals with direct gaps over 1.2 eV, it missed the refractive index measured below the gap by 3% on average, while Abbe numbers were about a quarter too high, and absorption near the edge was often only half the measured."}, "notes": ["The onsets share the error of HSE06's gap. In our tests on 19 crystals other than halides to which it gave over 6 eV, HSE06 missed the measured gap, mostly an edge of absorption, by 0.65 eV on average, and was usually too narrow.", "The remaining notes are on the crystal's structure and ground state.", "The gap in r²SCAN is typically 20 to 30% too narrow, by our tests."], "structure": {"cell": {"a": 7.966, "b": 10.943, "c": 10.993, "beta": 132.37}, "sites": [["Y", "4e", 0.2118, 0.0622, 0.3726], ["Y", "4e", 0.2787, 0.575, 0.5904], ["H", "4e", 0.0446, 0.1189, 0.8803], ["H", "4e", 0.4493, 0.5873, 0.1427], ["S", "4e", 0.1339, 0.1704, 0.6349], ["S", "4e", 0.4104, 0.6914, 0.3666], ["O", "4e", 0.0298, 0.5446, 0.6301], ["O", "4e", 0.0484, 0.5948, 0.902], ["O", "4e", 0.0977, 0.2004, 0.1576], ["O", "4e", 0.1243, 0.171, 0.4966], ["O", "4e", 0.2318, 0.6278, 0.3513], ["O", "4e", 0.3186, 0.7389, 0.2059], ["O", "4e", 0.3546, 0.1248, 0.7833], ["O", "4e", 0.4057, 0.1052, 0.072], ["O", "4e", 0.4857, 0.0124, 0.3572], ["O", "4e", 0.4956, 0.7059, 0.9815]], "relaxed_in": "r²SCAN", "starting_structure": "a measured one from the Crystallography Open Database"}, "values": {"refractive_index_at_long_wavelengths": 1.69, "electronic_permittivity": 2.87, "refractive_index_at_589_nm": 1.71, "refractive_index_at_589_nm_by_polarisation": {"along b": 1.7, "at 56° from a": 1.71, "at 14° from c": 1.71}, "birefringence_at_long_wavelengths": 0.013, "birefringence_at_589_nm": 0.014, "abbe_number": 72, "onset_of_direct_absorption_at_1_per_μm_eV": 7.68, "onset_above_band_gap_eV": 0.12, "onset_of_direct_absorption_at_10_per_μm_eV": 7.92, "direct_absorption_at_589_nm_per_μm": 0, "efficiency_of_an_ideal_solar_cell_0.5_μm_thick_by_direct_absorption_percent": 0.0}, "ground_state": {"method": "r²SCAN", "program": "dft", "energy_above_hull_meV_per_atom": 0, "magnetic_order": "none"}, "notes_on_the_results": {"notes": ["Every transition is moved up by 1.28 eV, which makes the least direct gap 7.57 eV, as in HSE06. That is also its band gap, to within 0.02 eV.", "The transition across r²SCAN's least direct gap, at Γ, is forbidden or nearly so: its Kane energy 2|p|²/m is under 0.01 eV. The first transition at that point whose mean Kane energy is 1 eV or more lies 0.99 eV higher.", "Some polarisation reaches 1 per μm at 7.66 eV, and at 7.76 eV all of them do, a spread of 0.09 eV. The first polarisation lies at 5° from a and the last at 23° from c, 76° apart.", "Up to 15 eV, the mean ε₂, smoothed by 0.1 eV, has a peak of 3.9 at 11.3 eV."]}, "run_times": {"this_property": ["HSE06 single point with band energies (64 atoms, 8 k-points, bands at 4 k-points): 33 s on 32 vCPUs (AMD EPYC).", "r²SCAN single point with independent-particle optics (64 atoms, 24 k-points, 407 bands, k·p interpolation between the k-points): 89 s on 16 vCPUs (AMD EPYC).", "r²SCAN single point with independent-particle optics (64 atoms, 24 k-points, 1 k-point for the optics, 157 empty bands): 37 s on 16 vCPUs (AMD EPYC).", "Together these used 51 vCPU-minutes."]}}